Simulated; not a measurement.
{"formula": "CsMgBr3", "space_group": "P6_3/mmc", "property": "lattice thermal conductivity", "of": {"temperature_K": 300}, "method": {"name": "the phonons' Boltzmann equation with three-phonon, four-phonon and isotope scattering, and wave-like tunnelling between branches, on forces from r²SCAN+rVV10", "program": "The DFT code, phono3py 4.13 and FourPhonon 1.3, with our own scripts for the force constants", "known_error": "In our test of r²SCAN near 300 K on 7 crystals with such strongly damped phonons, it was typically a factor of 1.4 from the measured value, and mostly too low."}, "notes": ["The crystal is taken as perfectly ordered, and any mixing of its elements on one kind of site, as in a solid solution, would usually lower the conductivity, and greatly if their masses differ widely.", "The conductivity is a mean over directions, for the perfect lattice as it is at 0 K, whether or not that survives to this temperature.", "The force constants were fitted to the forces in 68 randomly displaced supercells, with Born charges found by perturbation theory with r²SCAN.", "The strongest bonds set the cubic forces' share, which says little of a loosely held atom.", "The carriers' medians are weighted by the heat that each mode carries, and that of the free path needn't be the product of the other two. These medians follow whichever modes still carry the heat, so more scattering can raise them.", "The carriers' speed along a direction is only its part that way, and the figures that name no direction are of the mean.", "Branches are counted from the lowest at each wavevector.", "The phonons' mesh has 891 wavevectors, and a listed mode's share of the heat is that of all its equivalent wavevectors together. The modes nearest Γ also stand for the longer waves that the mesh misses, so their shares, and those of the lowest frequencies, depend on the mesh. The four-phonon rates are sampled at random, so the lifetime and share of a mode that is scattered mostly that way can be far off.", "Tunnelling between branches is in the conductivity, and is left out of the shares of the heat and of the medians.", "The grains' walls are taken to scatter every phonon. The values by axis within one grain have the bulk crystal's tunnelling.", "Wavevectors q are in the reciprocal axes of the conventional cell.", "The remaining notes are on the crystal's structure and ground state.", "The gap of a halide in r²SCAN+rVV10 is typically 25 to 35% too narrow, by our tests."], "caution": "Some of these results are doubtful; see the notes after them.", "values": {"conductivity_W_per_m_K": 0.99, "conductivity_by_axis_W_per_m_K": {"a": 0.48, "b": 0.48, "c": 2.0}, "isotopically_pure_conductivity_W_per_m_K": 1.0, "conductivity_in_100_nm_grains_W_per_m_K": 0.91, "conductivity_by_axis_within_one_100_nm_grain_W_per_m_K": {"a": 0.42, "b": 0.42, "c": 1.9}, "frequency_below_which_heat_is_carried_in_100_nm_grains_cm-1": {"50%": 63, "90%": 228}, "percent_of_heat_by_the_lowest_three_branches_in_100_nm_grains": 34, "lattice_thermal_diffusivity_mm2_per_s": 0.79, "isochoric_heat_capacity_MJ_per_m3_K": 1.26, "heat_carriers": {"median_free_path_nm": 5.3, "median_speed_km_per_s": 2.0, "median_lifetime_ps": 2.3, "percent_of_heat_capacity_that_carries_half_the_heat": 4.6}, "heat_carriers_along_the_best_direction": {"median_speed_km_per_s": 2.2, "median_lifetime_ps": 2.0, "percent_of_heat_capacity_that_carries_half_the_heat": 4.2}, "heat_carriers_along_the_worst_direction": {"median_speed_km_per_s": 1.2, "median_lifetime_ps": 6.1, "percent_of_heat_capacity_that_carries_half_the_heat": 0.55}, "frequency_below_which_heat_is_carried_cm-1": {"50%": 58, "90%": 226}, "percent_of_heat_by_frequency_cm-1": {"0 to 25": 25, "25 to 50": 21, "50 to 75": 14, "75 to 100": 16, "100 to 125": 9, "125 to 150": 1, "150 to 175": 0, "175 to 200": 0, "200 to 225": 3, "225 to 250": 7, "over 250": 4}, "percent_of_heat_by_branch": {"1": 12, "2": 14, "3": 12, "4": 3, "5": 3, "6": 2, "7 to 30": 54}, "modes_that_carry_the_most_heat": [{"branch": 3, "at": "q = (1/9, 0, 0)", "equivalent_wavevectors": 6, "frequency_cm-1": 16, "speed_km_per_s": 2.8, "lifetime_ps": 21, "percent_of_heat": 3.2}, {"branch": 3, "at": "q = (1/9, 0, 1/11)", "equivalent_wavevectors": 12, "frequency_cm-1": 18, "speed_km_per_s": 2.5, "lifetime_ps": 12, "percent_of_heat": 2.3}, {"branch": 2, "at": "q = (1/9, 0, 1/11)", "equivalent_wavevectors": 12, "frequency_cm-1": 15, "speed_km_per_s": 1.9, "lifetime_ps": 19, "percent_of_heat": 2.1}, {"branch": 2, "at": "q = (1/9, 1/9, 1/11)", "equivalent_wavevectors": 12, "frequency_cm-1": 18, "speed_km_per_s": 2.6, "lifetime_ps": 9.5, "percent_of_heat": 1.6}, {"branch": 1, "at": "q = (2/9, 1/9, 1/11)", "equivalent_wavevectors": 24, "frequency_cm-1": 21, "speed_km_per_s": 2.5, "lifetime_ps": 5.2, "percent_of_heat": 1.5}, {"branch": 2, "at": "q = (1/9, 0, 0)", "equivalent_wavevectors": 6, "frequency_cm-1": 9, "speed_km_per_s": 1.6, "lifetime_ps": 31, "percent_of_heat": 1.5}, {"branch": 2, "at": "q = (2/9, 0, 1/11)", "equivalent_wavevectors": 12, "frequency_cm-1": 19, "speed_km_per_s": 2.6, "lifetime_ps": 8.2, "percent_of_heat": 1.3}, {"branch": 4, "at": "q = (1/3, 2/9, 2/11)", "equivalent_wavevectors": 24, "frequency_cm-1": 42, "speed_km_per_s": 3.0, "lifetime_ps": 2.5, "percent_of_heat": 1.2}], "heat_capacity_weighted_anharmonic_linewidth_percent_of_frequency": 5.9, "cubic_forces_at_classical_thermal_displacements_percent_of_harmonic": 24, "four_phonon_percent_of_heat_carrying_phonons_scattering": 22, "tunnelling_percent_of_conductivity": 11}, "structure": {"cell": {"a": 7.551, "c": 6.447}, "sites": [["Cs", "2c", "1/3", "2/3", 0.25], ["Mg", "2a", 0, 0, 0], ["Br", "6h", 0.8379, 0.6758, 0.25]], "relaxed_in": "r²SCAN+rVV10", "starting_structure": "a calculated one from the Materials Project"}, "ground_state": {"method": "r²SCAN+rVV10", "program": "dft", "energy_above_hull_meV_per_atom": 0, "magnetic_order": "none"}, "notes_on_the_results": {"notes": ["The conductivity would be 33% higher without four-phonon scattering, and 2% lower in the relaxation-time approximation.", "Our own correction for the longest sound waves, which phono3py's mesh samples poorly, gives 5% of the conductivity.", "Tunnelling isn't calculated again for the mean values without four-phonon scattering, with one isotope of each element and in grains, but is held at 0.11 W/(m K).", "By the fitted force constants, the lowest optical mode at Γ is 38 cm⁻¹, moving the atoms mostly along c, with 100% of its kinetic energy on Cs; and the lowest mode of the waves that double the cell, at M, is 17 cm⁻¹, moving the atoms mostly along c, with 85% of its kinetic energy on Br. Under 40 cm⁻¹ the fit can be off by tens of cm⁻¹, and can hide a weak instability.", "At 300 K its phonons are strongly damped. Heat then also shifts their frequencies, which is left out, and can change the value by a third or more.", "A separate calculation of its harmonic spectrum, by frozen waves, found no imaginary mode at its own wavevectors.", "The remaining notes are on the crystal's structure and ground state.", "Learned potentials relaxed some other structures of this formula and put them higher, and DFT didn't calculate them, so one may still be lower."]}, "run_times": {"this_property": ["Drawing of randomly displaced supercells: 1 s on 4 vCPUs (AMD EPYC).", "r²SCAN+rVV10 single point, 32 runs: from 11 s (30 atoms, 2 k-points) to 21 s (50 atoms, 2 k-points) on 4 vCPUs (AMD EPYC), summing to 8.3 min.", "r²SCAN+rVV10 single point, 40 runs: from 6 s (40 atoms, 4 k-points) to 16 s (50 atoms, 2×2×2 k-mesh) on 16 vCPUs, summing to 6.7 min.", "r²SCAN DFPT permittivity and Born charges with their ground state (10 atoms, 36 k-points, further k-points of its own for the field's response): 32 s on 4 vCPUs (AMD EPYC).", "phono3py and FourPhonon, phonon Boltzmann transport with three-phonon scattering and randomly sampled four-phonon processes, after a fit of force constants to given forces (10 atoms, 891 three-phonon q-points): 2.2 min on 16 vCPUs (Intel Xeon).", "Together these used 3.0 vCPU-hours."]}}